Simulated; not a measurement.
{"film": "amorphous In–Ga–Zn oxide (In:Ga:Zn = 1:3:6)", "defect": "an oxygen vacancy", "method": "Plane-wave PAW DFT in VASP 6.6.1, with the potentials In_d, Ga_d_GW, Zn, O and H, at 450 eV, in a periodic amorphous cell of about 72 metal atoms, made self-consistent at the one k-point (¼, ¼, ¼). Each run begins with a rough one in PBEsol, which in a charged cell gives a BRMIX warning, as it starts from neutral atoms. Every run is a single point at a structure that r²SCAN relaxed in our DFT code, in a cell that a learned potential had quenched. A defect's structure is a minimum from a search about one site. It needn't be the lowest there, nor its charge the stable one. The cell has one defect for about 100 O, and a uniform background cancels any charge. Its O are matched to the perfect film's by the least movement, which also names any vacant site, and a distance from the defect is from the nearest of that site and its H. The O K edge is the absorption of X-rays by one O's 1s electron, in the dipole approximation, as the mean of three polarisations. The cell is made self-consistent, without spin, with a whole 1s electron or half of one taken from that O and from the cell, in the meta-GGA r²SCAN or LAK. With that density held, the empty levels are found at four special k-points. A line's energy is its level, plus the cost in total energy of the whole hole in the same functional, plus one constant for each method, which puts crystalline ZnO's highest peak at 537.6 eV, the median of seven published spectra, which span 1.1 eV. Lines are Gaussians, 1 eV wide at half height, and there are no vibrations or excitations of a second electron. Everything is for 528 to 548 eV. The edge is where the cross-section first reaches 0.25 Mb, the mean energy is weighted by it, and a peak is a maximum that stands out by 3% of the highest. An initial-state shift is the depth of r²SCAN's 1s level with no hole, less the mean in the perfect cell. For that, the levels of the half of the atoms that lie furthest from the defect are aligned with the perfect cell's. The O is the hydroxyl's, or at a vacancy the one within 4 Å whose level the vacancy changes most, up or down. It's compared with the O at the same site of the perfect film. A film's spectrum would be the mean over all its O. The initial-state shifts aren't corrected for the charged defect's periodic images or background. In, Ga and Zn count as bonded to O within 2.65, 2.35 and 2.5 Å, and to H within 2.45, 2.2 and 2.25, and H to O within 1.3.", "film's_making": "The film is modelled by 8 cubic, periodic and stoichiometric cells of 154 atoms, with no surface and no hydrogen of their own. A learned potential cooled each from a melt, at 10 K/ps from 1,900 to 700 K, at no pressure. r²SCAN relaxed the cells to zero pressure, though a cube keeps a shear stress of about 1 GPa, and aged them: it put a vacancy (neutral, and +2) or a proton at each O, or a hydride beside each metal atom, relaxed, undid that and relaxed again, and kept any form that was over 0.04 eV lower with no O–O or metal–metal bond. A wider search can still find lower ones. A sputtered or ALD film isn't made so, and its structure may differ.", "known_errors": "At three sites in r²SCAN with a whole hole, a 3×3×3 mesh in place of the four k-points changed the cross-section by 1% on average, and moved the edge and peaks by at most 0.1 eV, though a faint peak can come or go. No larger cell was tried, and no second code has repeated a spectrum.", "lab_check": "Six measured peaks of crystalline β-Ga₂O₃, In₂O₃ and Mg(OH)₂ were compared with our nearest ones. On the scale that we had fixed beforehand, from the highest peaks of ZnO and MgO, r²SCAN's with a whole hole were 1.0 eV off on average, or 30% of the peaks' spacing, which misses our bar of 15%. That matched different peaks of MgO, so after seeing the spectra we set the scale here on ZnO alone. On it the miss is 0.5 eV (15%) with a whole hole in either functional, which is no fresh test. Half a hole does as well on the oxides, but gives no separate first peak in the hydroxide. The heights weren't checked, and we found no measured spectrum of a film like these or of a defect.", "series": "O K edges: oxygen vacancies in amorphous In–Ga–Zn oxide (In:Ga:Zn = 1:3:6)", "cell": {"name": "cell 7, site 151", "atoms_with_no_defect": "In7 Ga21 Zn42 O84", "side_Å": 12.59, "film's_density_g/cm³": 5.44}, "charge": "+2", "metals_about_the_vacant_site_in_the_perfect_film": "InZn3", "atoms_within_4_Å_of_the_defect_or_described_below,_by_their_numbers_in_this_cell,_xyz_in_Å": "the vacant site: 0.00 0.00 0.00; O 78: -1.51 -0.68 -0.19; Zn 40: -0.50 -0.02 -1.92; Zn 46: -1.12 -0.21 1.65; In 4: 1.86 -1.02 1.21; Zn 37: 1.40 1.93 -0.63; O 131: 1.31 0.72 -2.11; O 129: 2.18 1.05 0.97; O 144: -0.37 2.61 -0.67; O 151: 0.49 -0.12 2.80; Zn 51: 0.37 -2.70 -0.86; O 88: 0.49 -2.61 1.10; O 98: 2.31 -1.67 -0.79; O 82: -0.29 -1.86 -2.40; O 70: -2.35 1.42 1.34; Zn 50: -2.99 0.66 -0.42; Ga 25: -1.32 2.93 0.92; O 141: -2.27 0.76 -2.35; Zn 49: -2.43 -2.33 -0.49; Zn 32: 1.30 1.77 2.65; Ga 17: 2.51 -0.67 -2.34; O 120: -1.86 -1.65 2.76; O 84: -0.13 3.03 2.25", "about_this_form": ["A wider search in r²SCAN has since found a lower form at this site and charge."], "O": "atom 120", "is": "the most changed O within 4 Å", "neighbours_(and_how_many_O_each_metal_has)": "Zn at 1.87 Å (4 O), Zn at 1.97 Å (4 O), Zn at 2.03 Å (4 O), In at 2.23 Å (5 O)", "from_the_defect_Å": 3.72, "in_the_perfect_film": "Zn at 1.87 Å (4 O), Zn at 1.91 Å (4 O), Zn at 1.92 Å (4 O)", "moved_from_there_Å": 0.57, "initial-state_shift_in_r²SCAN_eV": 0.3, "of_which_the_change_from_the_perfect_film_eV": 0.78, "absorption_in_the_perfect_film": {"cross-section_in_Mb_at_every_0.5_eV_from_528_eV": {"r²SCAN, whole hole": "0.00 0.00 0.00 0.00 0.01 0.03 0.10 0.23 0.44 0.65 0.76 0.79 0.72 0.69 0.70 0.74 0.82 0.82 0.77 0.85 0.92 0.74 0.53 0.47 0.51 0.47 0.40 0.35 0.34 0.37 0.41 0.44 0.43 0.40 0.42 0.45 0.43 0.38 0.37 0.41 0.40", "r²SCAN, half a hole": "0.00 0.00 0.00 0.01 0.03 0.08 0.16 0.29 0.45 0.61 0.75 0.77 0.71 0.73 0.72 0.77 0.89 0.90 0.93 1.14 1.16 0.87 0.66 0.66 0.66 0.58 0.50 0.45 0.46 0.48 0.49 0.50 0.48 0.49 0.51 0.51 0.46 0.45 0.47 0.45 0.42", "LAK, whole hole": "0.00 0.00 0.00 0.00 0.01 0.04 0.11 0.25 0.46 0.66 0.77 0.76 0.67 0.66 0.68 0.72 0.82 0.80 0.77 0.85 0.87 0.68 0.49 0.46 0.49 0.45 0.39 0.35 0.33 0.37 0.40 0.42 0.40 0.39 0.41 0.43 0.41 0.36 0.37 0.40 0.39"}, "peaks_in_eV_(and_Mb)": {"r²SCAN, whole hole": "533.4 (0.79), 536.2 (0.84), 537.9 (0.92), 540.0 (0.51), 543.5 (0.44), 545.6 (0.45)", "r²SCAN, half a hole": "533.3 (0.78), 537.8 (1.20), 545.3 (0.52)", "LAK, whole hole": "533.2 (0.79), 536.1 (0.82), 537.8 (0.89), 539.9 (0.49), 543.5 (0.42), 545.5 (0.43)"}, "edge_eV": {"r²SCAN, whole hole": 531.56, "r²SCAN, half a hole": 531.36, "LAK, whole hole": 531.5}, "mean_energy_eV": {"r²SCAN, whole hole": 538.64, "r²SCAN, half a hole": 538.83, "LAK, whole hole": 538.59}}, "absorption_with_the_defect": {"cross-section_in_Mb_at_every_0.5_eV_from_528_eV": {"r²SCAN, whole hole": "0.00 0.00 0.00 0.00 0.00 0.04 0.13 0.21 0.31 0.49 0.72 0.88 0.94 0.81 0.69 0.72 0.77 0.72 0.73 0.81 0.82 0.80 0.74 0.61 0.54 0.52 0.48 0.43 0.41 0.43 0.45 0.45 0.40 0.38 0.39 0.40 0.37 0.36 0.38 0.38 0.38", "r²SCAN, half a hole": "0.00 0.00 0.00 0.00 0.02 0.07 0.16 0.26 0.38 0.49 0.66 0.90 0.97 0.83 0.81 0.88 0.83 0.79 0.85 0.86 0.89 0.99 0.95 0.81 0.75 0.70 0.63 0.54 0.51 0.52 0.54 0.50 0.47 0.47 0.49 0.47 0.44 0.45 0.45 0.44 0.44", "LAK, whole hole": "0.00 0.00 0.00 0.00 0.01 0.06 0.15 0.21 0.32 0.51 0.72 0.88 0.90 0.75 0.67 0.73 0.75 0.68 0.72 0.79 0.78 0.76 0.70 0.58 0.51 0.49 0.45 0.41 0.40 0.42 0.44 0.43 0.39 0.37 0.38 0.38 0.35 0.35 0.37 0.38 0.38"}, "peaks_in_eV_(and_Mb)": {"r²SCAN, whole hole": "533.9 (0.94), 535.9 (0.78), 537.7 (0.82), 543.2 (0.46)", "r²SCAN, half a hole": "533.8 (0.98), 535.5 (0.88), 538.6 (1.00), 542.9 (0.54)", "LAK, whole hole": "533.8 (0.92), 535.8 (0.76), 537.7 (0.80), 543.1 (0.45)"}, "edge_eV": {"r²SCAN, whole hole": 531.75, "r²SCAN, half a hole": 531.43, "LAK, whole hole": 531.72}, "mean_energy_eV": {"r²SCAN, whole hole": 538.66, "r²SCAN, half a hole": 538.87, "LAK, whole hole": 538.61}}, "change_from_the_perfect_film_eV": {"edge": {"r²SCAN, whole hole": 0.19, "r²SCAN, half a hole": 0.07, "LAK, whole hole": 0.21}, "mean energy": {"r²SCAN, whole hole": 0.02, "r²SCAN, half a hole": 0.04, "LAK, whole hole": 0.03}}, "run_times": ["r²SCAN ground state, with core levels and field gradients, in VASP, 2 runs (153 to 154 atoms): 452 to 504 s each on 16 vCPUs (AMD EPYC, Intel Xeon).", "r²SCAN single point with a core hole, and its absorption at that density, in VASP, 2 runs (153 to 154 atoms): 1,791 to 1,955 s each on 16 vCPUs (AMD EPYC).", "r²SCAN single point with half a core hole, and its absorption at that density, in VASP, 2 runs (153 to 154 atoms): 1,902 to 2,207 s each on 16 vCPUs (AMD EPYC).", "LAK single point with a core hole, and its absorption at that density, in VASP, 2 runs (153 to 154 atoms): 1,971 to 2,320 s each on 16 vCPUs (AMD EPYC).", "LAK ground state, with core levels and field gradients, in VASP, 2 runs (153 to 154 atoms): 526 to 756 s each on 16 vCPUs (AMD EPYC)."]}